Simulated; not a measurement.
{"formula": "GeSiSe3", "space_group": "C2/m", "property": "Seebeck coefficient against doping and temperature", "of": {"carriers": "electrons"}, "method": {"name": "Boltzmann equation at a constant relaxation time, on HSE06's bands with spin–orbit coupling, as our own script fitted them to its levels and r²SCAN's", "program": "The DFT code and BoltzTraP2 26.3.1", "known_error": "In our only tests with gaps over 1 eV in r²SCAN, on three oxides and TiCoSb, whose gaps reach 2.2 eV, it fell short of all 14 measured coefficients, typically by a third. Our checks add no k-points between the lines that a note describes, so a value can occasionally be off by several times what they show, above all where many bands cross near an edge, as in a supercell."}, "notes": ["Each mass is that of one parabolic band with as many electrons and the same conductivity or Seebeck coefficient.", "While one sign of carrier conducts, the coefficient depends on how the relaxation time changes with energy, and not on its length. The second set of values has scattering in proportion to the density of states, which in doped crystals missed measurements by more, nearly always falling short, and sometimes had the wrong sign.", "Doping only moves the Fermi level in the static crystal's bands, which is crude at 10²¹ per cm³. Phonon drag and polarons are left out, and whether the crystal can be so doped or so heated isn't calculated."], "caution": "Some of these results are doubtful; see the notes after them.", "structure": {"cell": {"a": 11.943, "b": 3.627, "c": 11.646, "beta": 91.08}, "sites": [["Ge", "4i", 0.101, 0, 0.1245], ["Si", "4i", 0.3911, 0, 0.296], ["Se", "4i", 0.1478, 0, 0.5868], ["Se", "4i", 0.312, 0, 0.1205], ["Se", "4i", 0.4155, 0, 0.7193]], "relaxed_in": "r²SCAN+rVV10", "starting_structure": "a calculated one from the Alexandria database"}, "values": {"net_doping_per_cm3": [1e+18, 1e+19, 1e+20, 1e+21], "seebeck_coefficient_microvolt_per_K": {"300 K": [-425, -231, -75, -40], "600 K": [-512, -315, -138, -74], "900 K": [-574, -378, -195, -102]}, "seebeck_coefficient_with_scattering_by_density_of_states_microvolt_per_K": {"300 K": [-386, -194, -47, 33], "600 K": [-465, -269, -92, 26], "900 K": [-512, -315, -128, 9]}, "seebeck_coefficient_by_axis_microvolt_per_K": {"best conducting": {"300 K": [-427, -233, -77, -37], "600 K": [-515, -319, -141, -69], "900 K": [-577, -380, -197, -98]}, "second": {"300 K": [-419, -225, -69, -37], "600 K": [-502, -305, -128, -72], "900 K": [-560, -364, -181, -101]}, "third": {"300 K": [-432, -236, -69, -89], "600 K": [-517, -321, -151, -129], "900 K": [-604, -408, -236, -149]}}, "conductivity_over_relaxation_time_1e18_per_ohm_m_s": {"300 K": [0.077, 0.77, 7.0, 49], "600 K": [0.072, 0.72, 6.7, 47], "900 K": [0.066, 0.66, 6.2, 44]}, "conductivity_over_relaxation_time_by_axis_1e18_per_ohm_m_s": {"best conducting": {"300 K": [0.16, 1.6, 15, 110], "600 K": [0.15, 1.5, 14, 100], "900 K": [0.14, 1.4, 13, 95]}, "second": {"300 K": [0.063, 0.62, 5.2, 27], "600 K": [0.055, 0.55, 4.8, 27], "900 K": [0.048, 0.47, 4.3, 26]}, "third": {"300 K": [0.0095, 0.097, 0.84, 9.5], "600 K": [0.0091, 0.091, 0.85, 10], "900 K": [0.009, 0.09, 0.89, 10]}}, "undoped_seebeck_coefficient_microvolt_per_K": {"900 K": -390}, "undoped_seebeck_coefficient_with_scattering_by_density_of_states_microvolt_per_K": {"900 K": -740}, "undoped_seebeck_coefficient_by_axis_microvolt_per_K": {"best conducting": {"900 K": -259}, "second": {"900 K": -864}, "third": {"900 K": -818}}, "undoped_conductivity_over_relaxation_time_1e18_per_ohm_m_s": {"900 K": 0.0006}, "undoped_conductivity_over_relaxation_time_by_axis_1e18_per_ohm_m_s": {"best conducting": {"900 K": 0.0014}, "second": {"900 K": 0.00033}, "third": {"900 K": 6.4e-05}}, "undoped_carriers_of_each_sign_per_cm3": {"900 K": 6400000000000000.0}, "fermi_level_above_the_conduction_band_bottom_eV": {"300 K": [-0.06, 0.0, 0.12, 0.46], "600 K": [-0.18, -0.06, 0.1, 0.43], "900 K": [-0.33, -0.14, 0.07, 0.4]}, "conductivity_mass_in_electron_masses": {"300 K": [0.36, 0.37, 0.4, 0.57], "600 K": [0.39, 0.39, 0.42, 0.6], "900 K": [0.43, 0.43, 0.46, 0.65]}, "seebeck_mass_in_electron_masses": {"300 K": [0.59, 0.58, 0.56, 1.3], "600 K": [0.58, 0.58, 0.59, 1.3], "900 K": [0.62, 0.63, 0.66, 1.2]}, "highest_power_factor_over_relaxation_time_1e10_W_per_m_K2_s": {"300 K": 7.9, "600 K": 26, "900 K": 46}, "doping_at_that_power_factor_per_cm3": {"300 K": 1e+21, "600 K": 1e+21, "900 K": 1e+21}, "seebeck_coefficient_at_that_power_factor_microvolt_per_K": {"300 K": -40, "600 K": -74, "900 K": -102}, "with_a_coefficient_of_at_least_100_microvolt_per_K": {"highest_power_factor_over_relaxation_time_1e10_W_per_m_K2_s": {"300 K": 4.9, "600 K": 13}, "doping_at_that_power_factor_per_cm3": {"300 K": 3e+19, "600 K": 1e+20}, "seebeck_coefficient_at_that_power_factor_microvolt_per_K": {"300 K": -146, "600 K": -131}}, "gap_of_these_bands_eV": 1.55}, "ground_state": {"method": "r²SCAN+rVV10", "program": "dft", "energy_above_hull_meV_per_atom": 63, "magnetic_order": "none"}, "notes_on_the_results": {"notes": ["The bands are r²SCAN's, corrected by a fit to HSE06's own levels at 36 k-points. Near the edges the fit misses a point that is left out of it by about 4 meV, on average.", "The bands have a gap of 1.55 eV, against a gap of 1.08 eV in r²SCAN with spin–orbit coupling.", "Within 0.3 eV of their bottom, the conduction bands have minima at the zone-boundary point k = (1, 0, −0.5) (one valley) and at the zone-boundary point k = (1, 0, 0) (one valley, 0.14 eV higher). Here k is in the reciprocal axes of the conventional cell. Valleys with a barrier of under 15 meV between them count as one. Where two bands cross, the interpolation can make the crossing look like a valley.", "The sums count the calculated bands' states within 1.2 eV of the band edges, with BoltzTraP2's limit on the Fermi function's argument (fd._FD_XMAX) set to 60. For the second set, our script finds the mean squared velocity at each energy in bins of 0.005 meV, on up to eight randomly shifted k-meshes.", "BoltzTraP2 interpolated the bands from 946 k-points that symmetry leaves distinct, and misses further points near the edges by about 1 meV. The crystal's lattice planes lie up to 11.6 Å apart, so each k-point near a band edge was put on a line of 16 across the zone, at right angles to those planes. As a check, the sums were repeated with lines of half as many, and with a Fourier series that is smoother from one line to the next, each time with other random shifts. That changes the given tables of Seebeck coefficients and conductivities by 4% or less, with a coefficient's size taken as at least 86 μV/K and at most 500.", "The undoped values hang on the gap, and the coefficient above all on the assumption that electrons and holes have the same relaxation time. At 900 K they hold only for a perfect crystal, since a real one's defects can outnumber so few carriers. At 300 and 600 K so few carriers cross the gap that they aren't given.", "The values without an axis are for grains of all orientations side by side. In so low a symmetry the axes are the conductivity's principal ones, which are found anew at each doping and temperature. It can conduct under 5% as well along the third as it does at best, so the coefficient there is of little use.", "The highest power factor is sought among the dopings of 10¹⁷ to 10²¹ per cm³ that give the coefficient the carriers' own sign, and leave the Fermi level within 0.5 eV of the gap. At 300, 600 and 900 K it is still rising at one of those limits. At 300 and 600 K its coefficient is under 100 μV/K in size, so the carriers' own conduction of heat would leave a poor thermoelectric.", "The remaining notes are on the crystal's structure and ground state.", "At its size, the gap in r²SCAN+rVV10 is typically 20 to 40% too narrow, by our tests, and can be under half the real one."]}, "run_times": {"this_property": ["r²SCAN single point, 2 runs (10 atoms): 9 s (48 k-points) and 18 s (160 k-points) on 4 vCPUs (Intel Xeon 6975P-C).", "r²SCAN single point with band energies, 3 runs (10 atoms, 48 k-points): from 9 s (bands at 10 k-points) to 17 s (bands at 31 k-points) on 4 vCPUs (Intel Xeon), summing to 42 s.", "r²SCAN+SOC single point with band energies, 13 runs (10 atoms, 48 k-points): from 17 s (bands at 6 k-points) to 2.5 min (bands at 100 k-points) on 16 vCPUs, summing to 13 min.", "Gaussian-process model of a hybrid's correction to the bands, 3 runs: 1 to 2 s each on 4 vCPUs (AMD EPYC), summing to 5 s.", "HSE06+SOC single point with band energies, 2 runs (10 atoms, 15 k-points, light settings): 85 s (bands at 12 k-points) and 2.2 min (bands at 18 k-points) on 16 vCPUs (AMD EPYC).", "BoltzTraP2, band interpolation and Boltzmann transport, 3 runs (10 atoms, 9 bands): from 12 s (481 irreducible k-points) to 19 s (946 irreducible k-points) on 4 vCPUs (Intel Xeon), summing to 49 s.", "BoltzTraP2, band interpolation and search for valleys (10 atoms, 9 bands, 257 irreducible k-points): 4 s on 4 vCPUs (Intel Xeon).", "Together these used 4.5 vCPU-hours."]}}